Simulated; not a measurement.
{"material": "amorphous Zn₀.₇Zr₀.₃O₀.₇₉N₀.₃₄ on GaN", "family": "amorphous insulators on GaN and silicon carbide", "design": {"channel": "GaN", "host": "Zn", "guest": "Zr", "share": 0.3, "nitrogen": 0.3}, "what": "one periodic stack of partly crystallised Zn₀.₇Zr₀.₃O₀.₇₉N₀.₃₄ and GaN(0001), with two interfaces", "formula": "Ga120Zn44Zr19H18N144O55", "method": "Quenched from the melt with the learned potential PET-MAD, and partly relaxed in r²SCAN with the channel's inner planes held. The barriers use this stack's line-up, HSE06 edges for the channel, and dielectric-dependent PBE0 edges for the vibrating glass. The channel is two mirrored halves, whose backs are capped with hydrogen and face each other across a gap.", "check_against_measurements": {"summary": "Barriers for holes were compared with 18 photoemission values from three groups, mostly of simple oxides on GaN. A change of insulator within one group's values was 0.63 eV off, against 1.03 eV for predicting no change, but among the metal oxides alone it was hardly better than predicting no change. Barriers for electrons failed the same check (1.6 eV off, no better than no change), and oxynitrides, the interface's own dipole and the other properties are unchecked.", "properties": {"barrier for holes": {"bar": "missed, with an error in a change of 0.63 eV, where 0.5 was allowed and predicting no change gives 1.03", "least_change_taken_as_resolved": "0.65 eV"}}, "failed": {"barrier for electrons": "an error in a change of 1.63 eV, against a bar of 0.50 and 1.60 for predicting no change"}}, "known_limit": "Against 12 measured cases on GaN and SiC, ten of this method's conduction edges were within about 0.8 eV, as often high as low. MgO's was about 3 eV too low, and that of an oxide of Al and Ti 1.5 eV too high. So a change in the barrier for electrons between insulators was no better than predicting none.", "caveats": ["By our own rule, a cell is partly crystallised if its cations' strongest Bragg peak is over half a perfect crystal's. Glassy ones have 0.15 to 0.4 of it, and some lie between.", "The hybrid's gaps of these glasses can miss those of real films by about 2 eV either way. Silica's is 9.9 eV against a measured 8.9 (Afanas'ev and Stesmans, 2000), and MgO's barriers on GaN are 2.3 eV for holes and 0.1 for electrons, against a measured 1.2 and 2.8 (Supardan and colleagues, 2019)."], "against_photoemission": "This very pair wasn't compared. In the check's ZnO on GaN, the barrier for holes is 0.71 eV below one group's measured value. Nitrogen moves the valence edge, and this design may miss by another amount.", "quench_ps": 14.4, "partly_crystallised": true, "strongest_bragg_peak_of_the_cations": 0.51, "barriers_ev": {"electrons": 0.006, "holes": -0.028}, "r2scan_gap_at_one_k_point_ev": 1.666, "largest_force_left_ev_angstrom": 0.087, "structure_from_learned_potential": {"lattice_angstrom": [[9.567, 5.524, 0.0], [-9.567, 5.524, 0.0], [0.0, 0.0, 47.395]], "sites_fractional": [["Ga", 0.9967, 0.4996, 0.592], ["Ga", 0.1595, 0.8302, 0.5914], ["Ga", 0.9889, 0.9954, 0.5938], ["Ga", 0.1624, 0.3306, 0.5916], ["Ga", 0.3286, 0.6671, 0.5906], ["Ga", 0.3276, 0.1644, 0.5916], ["Ga", 0.4951, 0.5016, 0.5889], ["Ga", 0.6615, 0.8348, 0.5903], ["Ga", 0.4911, 0.9996, 0.5925], ["Ga", 0.6622, 0.3338, 0.5905], ["Ga", 0.8276, 0.6644, 0.5932], ["Ga", 0.8251, 0.1648, 0.5921], ["N", 0.161, 0.6655, 0.5782], ["N", 0.3256, 0.9975, 0.5783], ["N", 0.1593, 0.1625, 0.579], ["N", 0.3259, 0.4986, 0.5777], ["N", 0.4942, 0.8347, 0.578], ["N", 0.4941, 0.3319, 0.5783], ["N", 0.6648, 0.6679, 0.578], ["N", 0.8288, 0.0007, 0.578], ["N", 0.6586, 0.1647, 0.5783], ["N", 0.8307, 0.5004, 0.5786], ["N", 0.9929, 0.8311, 0.579], ["N", 0.9958, 0.3323, 0.5789], ["Ga", 0.1657, 0.6664, 0.537], ["Ga", 0.3327, 0.9997, 0.5372], ["Ga", 0.1654, 0.1657, 0.5376], ["Ga", 0.3318, 0.4996, 0.5366], ["Ga", 0.4995, 0.834, 0.537], ["Ga", 0.4991, 0.3325, 0.5369], ["Ga", 0.6677, 0.6675, 0.5369], ["Ga", 0.8336, 0.0004, 0.5372], ["Ga", 0.6657, 0.1659, 0.5372], ["Ga", 0.8336, 0.5007, 0.5373], ["Ga", 0.9989, 0.8333, 0.5377], ["Ga", 0.9995, 0.3333, 0.5375], ["N", 0.0, 0.5, 0.5237], ["N", 0.1667, 0.8333, 0.5237], ["N", 0.0, 0.0, 0.5237], ["N", 0.1667, 0.3333, 0.5237], ["N", 0.3333, 0.6667, 0.5237], ["N", 0.3333, 0.1667, 0.5237], ["N", 0.5, 0.5, 0.5237], ["N", 0.6667, 0.8333, 0.5237], ["N", 0.5, 0.0, 0.5237], ["N", 0.6667, 0.3333, 0.5237], ["N", 0.8333, 0.6667, 0.5237], ["N", 0.8333, 0.1667, 0.5237], ["Ga", 0.0, 0.5, 0.4824], ["Ga", 0.1667, 0.8333, 0.4824], ["Ga", 0.0, 0.0, 0.4824], ["Ga", 0.1667, 0.3333, 0.4824], ["Ga", 0.3333, 0.6667, 0.4824], ["Ga", 0.3333, 0.1667, 0.4824], ["Ga", 0.5, 0.5, 0.4824], ["Ga", 0.6667, 0.8333, 0.4824], ["Ga", 0.5, 0.0, 0.4824], ["Ga", 0.6667, 0.3333, 0.4824], ["Ga", 0.8333, 0.6667, 0.4824], ["Ga", 0.8333, 0.1667, 0.4824], ["N", 0.1667, 0.6667, 0.4689], ["N", 0.3333, 1.0, 0.4689], ["N", 0.1667, 0.1667, 0.4689], ["N", 0.3333, 0.5, 0.4689], ["N", 0.5, 0.8333, 0.4689], ["N", 0.5, 0.3333, 0.4689], ["N", 0.6667, 0.6667, 0.4689], ["N", 0.8333, 1.0, 0.4689], ["N", 0.6667, 0.1667, 0.4689], ["N", 0.8333, 0.5, 0.4689], ["N", 0.0, 0.8333, 0.4689], ["N", 1.0, 0.3333, 0.4689], ["Ga", 0.1667, 0.6667, 0.4276], ["Ga", 0.3333, 1.0, 0.4276], ["Ga", 0.1667, 0.1667, 0.4276], ["Ga", 0.3333, 0.5, 0.4276], ["Ga", 0.5, 0.8333, 0.4276], ["Ga", 0.5, 0.3333, 0.4276], ["Ga", 0.6667, 0.6667, 0.4276], ["Ga", 0.8333, 1.0, 0.4276], ["Ga", 0.6667, 0.1667, 0.4276], ["Ga", 0.8333, 0.5, 0.4276], ["Ga", 0.0, 0.8333, 0.4276], ["Ga", 1.0, 0.3333, 0.4276], ["N", 0.0, 0.5, 0.4141], ["N", 0.1667, 0.8333, 0.4141], ["N", 0.0, 0.0, 0.4141], ["N", 0.1667, 0.3333, 0.4141], ["N", 0.3333, 0.6667, 0.4141], ["N", 0.3333, 0.1667, 0.4141], ["N", 0.5, 0.5, 0.4141], ["N", 0.6667, 0.8333, 0.4141], ["N", 0.5, 0.0, 0.4141], ["N", 0.6667, 0.3333, 0.4141], ["N", 0.8333, 0.6667, 0.4141], ["N", 0.8333, 0.1667, 0.4141], ["Ga", 0.0, 0.5, 0.3728], ["Ga", 0.1667, 0.8333, 0.3728], ["Ga", 0.0, 0.0, 0.3728], ["Ga", 0.1667, 0.3333, 0.3728], ["Ga", 0.3333, 0.6667, 0.3728], ["Ga", 0.3333, 0.1667, 0.3728], ["Ga", 0.5, 0.5, 0.3728], ["Ga", 0.6667, 0.8333, 0.3728], ["Ga", 0.5, 0.0, 0.3728], ["Ga", 0.6667, 0.3333, 0.3728], ["Ga", 0.8333, 0.6667, 0.3728], ["Ga", 0.8333, 0.1667, 0.3728], ["N", 0.1667, 0.6667, 0.3593], ["N", 0.3333, 1.0, 0.3593], ["N", 0.1667, 0.1667, 0.3593], ["N", 0.3333, 0.5, 0.3593], ["N", 0.5, 0.8333, 0.3593], ["N", 0.5, 0.3333, 0.3593], ["N", 0.6667, 0.6667, 0.3593], ["N", 0.8333, 1.0, 0.3593], ["N", 0.6667, 0.1667, 0.3593], ["N", 0.8333, 0.5, 0.3593], ["N", 0.0, 0.8333, 0.3593], ["N", 1.0, 0.3333, 0.3593], ["H", 0.3333, 1.0, 0.3378], ["H", 0.1667, 0.1667, 0.3378], ["H", 0.3333, 0.5, 0.3378], ["H", 0.5, 0.8333, 0.3378], ["H", 0.6667, 0.6667, 0.3378], ["H", 0.6667, 0.1667, 0.3378], ["H", 0.8333, 0.5, 0.3378], ["H", 0.0, 0.8333, 0.3378], ["H", 1.0, 0.3333, 0.3378], ["Ga", 0.0052, 0.5037, 0.0028], ["Ga", 0.1689, 0.8342, 0.0004], ["Ga", 0.0057, 0.0034, 0.0025], ["Ga", 0.1695, 0.3352, 0.9991], ["Ga", 0.3383, 0.6696, 0.0002], ["Ga", 0.341, 0.1666, 0.9978], ["Ga", 0.4992, 0.4958, 0.9983], ["Ga", 0.6681, 0.8331, 0.0005], ["Ga", 0.5057, 0.0009, 0.9997], ["Ga", 0.6716, 0.337, 0.9997], ["Ga", 0.8375, 0.6696, 0.0021], ["Ga", 0.8353, 0.1655, 0.9999], ["N", 0.1716, 0.6702, 0.0143], ["N", 0.338, 0.0002, 0.0127], ["N", 0.1754, 0.1704, 0.0134], ["N", 0.3362, 0.5009, 0.0136], ["N", 0.5051, 0.8365, 0.014], ["N", 0.5038, 0.3327, 0.0129], ["N", 0.6668, 0.6654, 0.013], ["N", 0.8348, 0.9998, 0.0135], ["N", 0.6705, 0.1692, 0.0127], ["N", 0.8357, 0.5016, 0.0141], ["N", 0.0037, 0.835, 0.0144], ["N", 0.0008, 0.3323, 0.0135], ["Ga", 0.168, 0.6677, 0.0552], ["Ga", 0.3342, 0.0008, 0.0543], ["Ga", 0.1691, 0.1682, 0.0546], ["Ga", 0.3338, 0.4999, 0.0545], ["Ga", 0.5005, 0.8338, 0.055], ["Ga", 0.5001, 0.3332, 0.0543], ["Ga", 0.6657, 0.666, 0.0546], ["Ga", 0.8331, 1.0, 0.055], ["Ga", 0.6671, 0.1671, 0.0545], ["Ga", 0.833, 0.4996, 0.0553], ["Ga", 0.001, 0.8335, 0.0555], ["Ga", 0.0005, 0.3326, 0.0548], ["N", 0.0, 0.5, 0.0683], ["N", 0.1667, 0.8333, 0.0683], ["N", 0.0, 0.0, 0.0683], ["N", 0.1667, 0.3333, 0.0683], ["N", 0.3333, 0.6667, 0.0683], ["N", 0.3333, 0.1667, 0.0683], ["N", 0.5, 0.5, 0.0683], ["N", 0.6667, 0.8333, 0.0683], ["N", 0.5, 0.0, 0.0683], ["N", 0.6667, 0.3333, 0.0683], ["N", 0.8333, 0.6667, 0.0683], ["N", 0.8333, 0.1667, 0.0683], ["Ga", 0.0, 0.5, 0.1096], ["Ga", 0.1667, 0.8333, 0.1096], ["Ga", 0.0, 0.0, 0.1096], ["Ga", 0.1667, 0.3333, 0.1096], ["Ga", 0.3333, 0.6667, 0.1096], ["Ga", 0.3333, 0.1667, 0.1096], ["Ga", 0.5, 0.5, 0.1096], ["Ga", 0.6667, 0.8333, 0.1096], ["Ga", 0.5, 0.0, 0.1096], ["Ga", 0.6667, 0.3333, 0.1096], ["Ga", 0.8333, 0.6667, 0.1096], ["Ga", 0.8333, 0.1667, 0.1096], ["N", 0.1667, 0.6667, 0.1231], ["N", 0.3333, 1.0, 0.1231], ["N", 0.1667, 0.1667, 0.1231], ["N", 0.3333, 0.5, 0.1231], ["N", 0.5, 0.8333, 0.1231], ["N", 0.5, 0.3333, 0.1231], ["N", 0.6667, 0.6667, 0.1231], ["N", 0.8333, 1.0, 0.1231], ["N", 0.6667, 0.1667, 0.1231], ["N", 0.8333, 0.5, 0.1231], ["N", 0.0, 0.8333, 0.1231], ["N", 1.0, 0.3333, 0.1231], ["Ga", 0.1667, 0.6667, 0.1644], ["Ga", 0.3333, 1.0, 0.1644], ["Ga", 0.1667, 0.1667, 0.1644], ["Ga", 0.3333, 0.5, 0.1644], ["Ga", 0.5, 0.8333, 0.1644], ["Ga", 0.5, 0.3333, 0.1644], ["Ga", 0.6667, 0.6667, 0.1644], ["Ga", 0.8333, 1.0, 0.1644], ["Ga", 0.6667, 0.1667, 0.1644], ["Ga", 0.8333, 0.5, 0.1644], ["Ga", 0.0, 0.8333, 0.1644], ["Ga", 1.0, 0.3333, 0.1644], ["N", 0.0, 0.5, 0.1779], ["N", 0.1667, 0.8333, 0.1779], ["N", 0.0, 0.0, 0.1779], ["N", 0.1667, 0.3333, 0.1779], ["N", 0.3333, 0.6667, 0.1779], ["N", 0.3333, 0.1667, 0.1779], ["N", 0.5, 0.5, 0.1779], ["N", 0.6667, 0.8333, 0.1779], ["N", 0.5, 0.0, 0.1779], ["N", 0.6667, 0.3333, 0.1779], ["N", 0.8333, 0.6667, 0.1779], ["N", 0.8333, 0.1667, 0.1779], ["Ga", 0.0, 0.5, 0.2192], ["Ga", 0.1667, 0.8333, 0.2192], ["Ga", 0.0, 0.0, 0.2192], ["Ga", 0.1667, 0.3333, 0.2192], ["Ga", 0.3333, 0.6667, 0.2192], ["Ga", 0.3333, 0.1667, 0.2192], ["Ga", 0.5, 0.5, 0.2192], ["Ga", 0.6667, 0.8333, 0.2192], ["Ga", 0.5, 0.0, 0.2192], ["Ga", 0.6667, 0.3333, 0.2192], ["Ga", 0.8333, 0.6667, 0.2192], ["Ga", 0.8333, 0.1667, 0.2192], ["N", 0.1667, 0.6667, 0.2327], ["N", 0.3333, 1.0, 0.2327], ["N", 0.1667, 0.1667, 0.2327], ["N", 0.3333, 0.5, 0.2327], ["N", 0.5, 0.8333, 0.2327], ["N", 0.5, 0.3333, 0.2327], ["N", 0.6667, 0.6667, 0.2327], ["N", 0.8333, 1.0, 0.2327], ["N", 0.6667, 0.1667, 0.2327], ["N", 0.8333, 0.5, 0.2327], ["N", 0.0, 0.8333, 0.2327], ["N", 1.0, 0.3333, 0.2327], ["H", 0.3333, 1.0, 0.2542], ["H", 0.1667, 0.1667, 0.2542], ["H", 0.3333, 0.5, 0.2542], ["H", 0.5, 0.8333, 0.2542], ["H", 0.6667, 0.6667, 0.2542], ["H", 0.6667, 0.1667, 0.2542], ["H", 0.8333, 0.5, 0.2542], ["H", 0.0, 0.8333, 0.2542], ["H", 1.0, 0.3333, 0.2542], ["O", 0.5641, 0.9551, 0.7413], ["Zn", 0.716, 0.1291, 0.7615], ["Zn", 0.0027, 0.3398, 0.9472], ["Zn", 0.3093, 0.189, 0.7339], ["N", 0.7352, 0.7031, 0.8607], ["O", 0.8331, 0.1576, 0.9594], ["N", 0.5158, 0.7034, 0.9011], ["O", 0.6369, 0.3798, 0.8468], ["Zn", 0.5147, 0.0272, 0.8917], ["Zn", 0.993, 0.6741, 0.654], ["O", 0.9996, 0.5021, 0.6323], ["O", 0.1848, 0.5514, 0.9121], ["N", 0.0066, 0.0002, 0.7993], ["O", 0.3142, 0.3707, 0.7357], ["Zr", 0.5022, 0.331, 0.9321], ["Zn", 0.8105, 0.8255, 0.6513], ["N", 0.5086, 0.2857, 0.7318], ["O", 0.4399, 0.4926, 0.8386], ["N", 0.1637, 0.335, 0.9586], ["Zr", 0.4935, 0.4636, 0.7122], ["N", 0.4803, 0.3546, 0.6751], ["O", 0.0079, 0.5148, 0.9636], ["Zr", 0.1064, 0.9407, 0.7662], ["O", 0.0936, 0.2697, 0.8821], ["Zr", 0.8052, 0.6344, 0.7677], ["Zr", 0.5863, 0.0368, 0.8223], ["Zn", 0.3316, 0.5052, 0.9482], ["N", 0.8986, 0.9072, 0.9119], ["O", 0.6698, 0.8318, 0.9598], ["Zn", 0.3377, 0.9886, 0.9431], ["N", 0.8054, 0.2635, 0.7325], ["N", 0.4044, 0.3371, 0.8932], ["Zn", 0.4094, 0.909, 0.765], ["O", 0.6684, 0.9936, 0.9062], ["Zn", 0.2842, 0.9765, 0.832], ["O", 0.0217, 0.7581, 0.7875], ["Zn", 0.542, 0.5455, 0.8917], ["N", 0.8164, 0.9817, 0.7008], ["O", 0.9882, 0.4751, 0.7997], ["O", 0.012, 0.01, 0.9636], ["O", 0.8987, 0.3735, 0.9153], ["Zr", 0.6926, 0.8632, 0.8759], ["O", 0.6454, 0.1825, 0.6765], ["N", 0.3479, 0.1613, 0.9562], ["Zr", 0.7976, 0.3876, 0.8193], ["N", 0.8918, 0.9877, 0.8523], ["Zn", 0.6649, 0.6553, 0.9472], ["Zn", 0.8484, 0.7201, 0.8945], ["O", 0.8958, 0.8436, 0.7493], ["Zr", 0.114, 0.6352, 0.7697], ["O", 0.8444, 0.6754, 0.9623], ["Zn", 0.9943, 0.0667, 0.8878], ["O", 0.9849, 0.7984, 0.6877], ["O", 0.9057, 0.4521, 0.861], ["O", 0.6488, 0.8358, 0.6293], ["N", 0.9764, 0.9876, 0.6348], ["Zn", 0.6425, 0.0098, 0.6488], ["Zr", 0.9277, 0.1264, 0.8217], ["Zn", 0.7351, 0.4018, 0.8841], ["O", 0.6395, 0.2057, 0.7935], ["O", 0.149, 0.0131, 0.7233], ["Zr", 0.9499, 0.4494, 0.7163], ["N", 0.6521, 0.6817, 0.6807], ["Zn", 0.8437, 0.995, 0.9424], ["Zn", 0.1588, 0.8377, 0.7082], ["O", 0.3241, 0.6684, 0.6297], ["Zn", 0.339, 0.6792, 0.885], ["Zn", 0.2028, 0.1842, 0.8024], ["Zn", 0.3468, 0.7392, 0.8243], ["Zn", 0.4682, 0.236, 0.8673], ["Zn", 0.6393, 0.4984, 0.6508], ["O", 0.1624, 0.3241, 0.6319], ["N", 0.2062, 0.5998, 0.8519], ["N", 0.1441, 0.5386, 0.7353], ["Zn", 0.1468, 0.9937, 0.6416], ["O", 0.0073, 0.6942, 0.9121], ["O", 0.3212, 0.1585, 0.6315], ["N", 0.1325, 0.2903, 0.8215], ["N", 0.1087, 0.8497, 0.8529], ["O", 0.5199, 0.0047, 0.9597], ["O", 0.8616, 0.6058, 0.8263], ["Zn", 0.0051, 0.8526, 0.942], ["O", 0.593, 0.2212, 0.9077], ["O", 0.46, 0.6521, 0.7266], ["O", 0.4887, 0.5145, 0.6275], ["N", 0.3844, 0.9124, 0.8052], ["O", 0.2903, 0.1237, 0.7763], ["N", 0.3516, 0.6844, 0.9607], ["Zn", 0.1613, 0.4896, 0.6496], ["Zn", 0.1841, 0.6762, 0.9439], ["Zn", 0.684, 0.1732, 0.9395], ["O", 0.6707, 0.4564, 0.7912], ["O", 0.4739, 0.0014, 0.632], ["O", 0.8546, 0.5057, 0.6839], ["Zn", 0.9611, 0.9455, 0.7079], ["Zr", 0.9336, 0.8339, 0.8311], ["O", 0.2195, 0.8358, 0.7488], ["Zn", 0.1841, 0.179, 0.9508], ["O", 0.2795, 0.6114, 0.788], ["Zr", 0.0503, 0.4287, 0.8841], ["N", 0.3472, 0.8703, 0.9097], ["O", 0.8185, 0.6555, 0.633], ["Zn", 0.6261, 0.2349, 0.7139], ["O", 0.3186, 0.523, 0.6757], ["O", 0.9761, 0.3398, 0.6817], ["Zr", 0.6417, 0.5602, 0.8291], ["O", 0.6683, 0.3469, 0.6298], ["O", 0.2086, 0.7334, 0.6832], ["Zr", 0.8595, 0.5238, 0.9368], ["O", 0.513, 0.848, 0.6766], ["N", 0.7037, 0.5253, 0.9114], ["Zn", 0.3314, 0.3384, 0.6504], ["Zr", 0.5005, 0.8273, 0.9344], ["Zn", 0.5446, 0.2805, 0.7705], ["N", 0.4976, 0.4856, 0.9578], ["Zn", 0.4946, 0.1986, 0.6543], ["O", 0.2951, 0.1672, 0.8402], ["Zn", 0.0487, 0.6489, 0.8453], ["O", 0.4861, 0.0779, 0.854], ["O", 0.7973, 0.2059, 0.8343], ["O", 0.5728, 0.8707, 0.8445], ["Zn", 0.1807, 0.8323, 0.8891], ["Zn", 0.278, 0.626, 0.7042], ["O", 0.6881, 0.3506, 0.9594], ["N", 0.8158, 0.1679, 0.632], ["Zr", 0.8201, 0.3313, 0.6538], ["O", 0.7406, 0.7292, 0.7996], ["Zn", 0.8599, 0.163, 0.7068], ["Zn", 0.7983, 0.6475, 0.6982], ["Zr", 0.2793, 0.3255, 0.8567], ["Zn", 0.298, 0.5166, 0.7532], ["Zr", 0.4966, 0.6683, 0.654], ["Zn", 0.3221, 0.8297, 0.6497], ["O", 0.1538, 0.827, 0.6314], ["O", 0.1618, 0.8334, 0.9607], ["O", 0.7527, 0.0297, 0.7917], ["O", 0.6855, 0.5807, 0.7336], ["Zn", 0.8164, 0.9097, 0.7779], ["Zr", 0.6103, 0.844, 0.7115], ["Zn", 0.9772, 0.1568, 0.6436], ["Zn", 0.1577, 0.4707, 0.8171], ["O", 0.9268, 0.5725, 0.7469]]}, "structure_after_r2scan": {"lattice_angstrom": [[9.567, 5.524, 0.0], [-9.567, 5.524, 0.0], [0.0, 0.0, 47.395]], "sites_fractional": [["Ga", 0.9982, 0.4998, 0.5923], ["Ga", 0.1611, 0.8301, 0.5916], ["Ga", 0.9903, 0.9953, 0.594], ["Ga", 0.1639, 0.3308, 0.5918], ["Ga", 0.33, 0.6671, 0.5909], ["Ga", 0.3289, 0.1645, 0.5919], ["Ga", 0.4966, 0.5017, 0.5892], ["Ga", 0.6628, 0.8344, 0.5904], ["Ga", 0.4929, 1.0, 0.5926], ["Ga", 0.6639, 0.3341, 0.5909], ["Ga", 0.8293, 0.6644, 0.5931], ["Ga", 0.8262, 0.1647, 0.5923], ["N", 0.1625, 0.6654, 0.5783], ["N", 0.3272, 0.9978, 0.5784], ["N", 0.1609, 0.1628, 0.579], ["N", 0.3274, 0.4988, 0.5777], ["N", 0.4955, 0.8349, 0.5781], ["N", 0.4955, 0.3321, 0.5784], ["N", 0.6661, 0.6678, 0.5779], ["N", 0.8299, 0.0005, 0.578], ["N", 0.66, 0.1653, 0.5783], ["N", 0.8324, 0.5003, 0.5785], ["N", 0.9947, 0.8313, 0.579], ["N", 0.9973, 0.3326, 0.579], ["Ga", 0.1659, 0.6665, 0.5372], ["Ga", 0.3328, 0.9997, 0.5373], ["Ga", 0.1655, 0.1657, 0.5377], ["Ga", 0.3319, 0.4997, 0.5368], ["Ga", 0.4996, 0.8341, 0.5371], ["Ga", 0.4993, 0.3326, 0.5371], ["Ga", 0.6678, 0.6674, 0.537], ["Ga", 0.8338, 0.0005, 0.5373], ["Ga", 0.6658, 0.166, 0.5373], ["Ga", 0.8338, 0.5007, 0.5374], ["Ga", 0.9991, 0.8334, 0.5378], ["Ga", 0.9997, 0.3333, 0.5376], ["N", 0.0, 0.5, 0.5237], ["N", 0.1667, 0.8333, 0.5237], ["N", 0.0, 0.0, 0.5237], ["N", 0.1667, 0.3333, 0.5237], ["N", 0.3333, 0.6667, 0.5237], ["N", 0.3333, 0.1667, 0.5237], ["N", 0.5, 0.5, 0.5237], ["N", 0.6667, 0.8333, 0.5237], ["N", 0.5, 0.0, 0.5237], ["N", 0.6667, 0.3333, 0.5237], ["N", 0.8333, 0.6667, 0.5237], ["N", 0.8333, 0.1667, 0.5237], ["Ga", 0.0, 0.5, 0.4824], ["Ga", 0.1667, 0.8333, 0.4824], ["Ga", 0.0, 0.0, 0.4824], ["Ga", 0.1667, 0.3333, 0.4824], ["Ga", 0.3333, 0.6667, 0.4824], ["Ga", 0.3333, 0.1667, 0.4824], ["Ga", 0.5, 0.5, 0.4824], ["Ga", 0.6667, 0.8333, 0.4824], ["Ga", 0.5, 0.0, 0.4824], ["Ga", 0.6667, 0.3333, 0.4824], ["Ga", 0.8333, 0.6667, 0.4824], ["Ga", 0.8333, 0.1667, 0.4824], ["N", 0.1667, 0.6667, 0.4689], ["N", 0.3333, 1.0, 0.4689], ["N", 0.1667, 0.1667, 0.4689], ["N", 0.3333, 0.5, 0.4689], ["N", 0.5, 0.8333, 0.4689], ["N", 0.5, 0.3333, 0.4689], ["N", 0.6667, 0.6667, 0.4689], ["N", 0.8333, 1.0, 0.4689], ["N", 0.6667, 0.1667, 0.4689], ["N", 0.8333, 0.5, 0.4689], ["N", 0.0, 0.8333, 0.4689], ["N", 1.0, 0.3333, 0.4689], ["Ga", 0.1667, 0.6667, 0.4276], ["Ga", 0.3333, 1.0, 0.4276], ["Ga", 0.1667, 0.1667, 0.4276], ["Ga", 0.3333, 0.5, 0.4276], ["Ga", 0.5, 0.8333, 0.4276], ["Ga", 0.5, 0.3333, 0.4276], ["Ga", 0.6667, 0.6667, 0.4276], ["Ga", 0.8333, 1.0, 0.4276], ["Ga", 0.6667, 0.1667, 0.4276], ["Ga", 0.8333, 0.5, 0.4276], ["Ga", 0.0, 0.8333, 0.4276], ["Ga", 1.0, 0.3333, 0.4276], ["N", 0.0, 0.5, 0.4141], ["N", 0.1667, 0.8333, 0.4141], ["N", 0.0, 0.0, 0.4141], ["N", 0.1667, 0.3333, 0.4141], ["N", 0.3333, 0.6667, 0.4141], ["N", 0.3333, 0.1667, 0.4141], ["N", 0.5, 0.5, 0.4141], ["N", 0.6667, 0.8333, 0.4141], ["N", 0.5, 0.0, 0.4141], ["N", 0.6667, 0.3333, 0.4141], ["N", 0.8333, 0.6667, 0.4141], ["N", 0.8333, 0.1667, 0.4141], ["Ga", 0.0, 0.5, 0.3728], ["Ga", 0.1667, 0.8333, 0.3728], ["Ga", 0.0, 0.0, 0.3728], ["Ga", 0.1667, 0.3333, 0.3728], ["Ga", 0.3333, 0.6667, 0.3728], ["Ga", 0.3333, 0.1667, 0.3728], ["Ga", 0.5, 0.5, 0.3728], ["Ga", 0.6667, 0.8333, 0.3728], ["Ga", 0.5, 0.0, 0.3728], ["Ga", 0.6667, 0.3333, 0.3728], ["Ga", 0.8333, 0.6667, 0.3728], ["Ga", 0.8333, 0.1667, 0.3728], ["N", 0.1667, 0.6667, 0.3593], ["N", 0.3333, 1.0, 0.3593], ["N", 0.1667, 0.1667, 0.3593], ["N", 0.3333, 0.5, 0.3593], ["N", 0.5, 0.8333, 0.3593], ["N", 0.5, 0.3333, 0.3593], ["N", 0.6667, 0.6667, 0.3593], ["N", 0.8333, 1.0, 0.3593], ["N", 0.6667, 0.1667, 0.3593], ["N", 0.8333, 0.5, 0.3593], ["N", 0.0, 0.8333, 0.3593], ["N", 1.0, 0.3333, 0.3593], ["H", 0.3333, 1.0, 0.3378], ["H", 0.1667, 0.1667, 0.3378], ["H", 0.3333, 0.5, 0.3378], ["H", 0.5, 0.8333, 0.3378], ["H", 0.6667, 0.6667, 0.3378], ["H", 0.6667, 0.1667, 0.3378], ["H", 0.8333, 0.5, 0.3378], ["H", 0.0, 0.8333, 0.3378], ["H", 1.0, 0.3333, 0.3378], ["Ga", 0.0062, 0.504, 0.0026], ["Ga", 0.1693, 0.8338, 0.0004], ["Ga", 0.0065, 0.0033, 0.0024], ["Ga", 0.1703, 0.335, 0.9991], ["Ga", 0.3392, 0.6694, 0.0001], ["Ga", 0.3411, 0.1654, 0.9979], ["Ga", 0.5003, 0.4957, 0.9982], ["Ga", 0.6686, 0.8327, 0.0003], ["Ga", 0.5066, 0.0005, 0.9996], ["Ga", 0.6724, 0.3365, 0.9997], ["Ga", 0.8382, 0.6693, 0.002], ["Ga", 0.8361, 0.1653, 0.9999], ["N", 0.1726, 0.6702, 0.0144], ["N", 0.3388, 0.9996, 0.0129], ["N", 0.1761, 0.1702, 0.0136], ["N", 0.3373, 0.5007, 0.0135], ["N", 0.5061, 0.8363, 0.0141], ["N", 0.5044, 0.3323, 0.013], ["N", 0.6677, 0.6653, 0.0131], ["N", 0.8355, 0.9996, 0.0136], ["N", 0.6713, 0.1691, 0.0129], ["N", 0.8367, 0.5016, 0.0142], ["N", 0.0044, 0.8348, 0.0145], ["N", 0.0016, 0.3326, 0.0135], ["Ga", 0.1681, 0.6678, 0.0551], ["Ga", 0.3342, 0.0006, 0.0543], ["Ga", 0.1692, 0.1683, 0.0545], ["Ga", 0.3339, 0.5, 0.0544], ["Ga", 0.5006, 0.8338, 0.0549], ["Ga", 0.5001, 0.3332, 0.0542], ["Ga", 0.6657, 0.666, 0.0545], ["Ga", 0.8331, 0.9998, 0.0549], ["Ga", 0.6671, 0.1671, 0.0544], ["Ga", 0.8331, 0.4997, 0.0552], ["Ga", 0.0009, 0.8335, 0.0553], ["Ga", 0.0005, 0.3327, 0.0547], ["N", 0.0, 0.5, 0.0683], ["N", 0.1667, 0.8333, 0.0683], ["N", 0.0, 0.0, 0.0683], ["N", 0.1667, 0.3333, 0.0683], ["N", 0.3333, 0.6667, 0.0683], ["N", 0.3333, 0.1667, 0.0683], ["N", 0.5, 0.5, 0.0683], ["N", 0.6667, 0.8333, 0.0683], ["N", 0.5, 0.0, 0.0683], ["N", 0.6667, 0.3333, 0.0683], ["N", 0.8333, 0.6667, 0.0683], ["N", 0.8333, 0.1667, 0.0683], ["Ga", 0.0, 0.5, 0.1096], ["Ga", 0.1667, 0.8333, 0.1096], ["Ga", 0.0, 0.0, 0.1096], ["Ga", 0.1667, 0.3333, 0.1096], ["Ga", 0.3333, 0.6667, 0.1096], ["Ga", 0.3333, 0.1667, 0.1096], ["Ga", 0.5, 0.5, 0.1096], ["Ga", 0.6667, 0.8333, 0.1096], ["Ga", 0.5, 0.0, 0.1096], ["Ga", 0.6667, 0.3333, 0.1096], ["Ga", 0.8333, 0.6667, 0.1096], ["Ga", 0.8333, 0.1667, 0.1096], ["N", 0.1667, 0.6667, 0.1231], ["N", 0.3333, 1.0, 0.1231], ["N", 0.1667, 0.1667, 0.1231], ["N", 0.3333, 0.5, 0.1231], ["N", 0.5, 0.8333, 0.1231], ["N", 0.5, 0.3333, 0.1231], ["N", 0.6667, 0.6667, 0.1231], ["N", 0.8333, 1.0, 0.1231], ["N", 0.6667, 0.1667, 0.1231], ["N", 0.8333, 0.5, 0.1231], ["N", 0.0, 0.8333, 0.1231], ["N", 1.0, 0.3333, 0.1231], ["Ga", 0.1667, 0.6667, 0.1644], ["Ga", 0.3333, 1.0, 0.1644], ["Ga", 0.1667, 0.1667, 0.1644], ["Ga", 0.3333, 0.5, 0.1644], ["Ga", 0.5, 0.8333, 0.1644], ["Ga", 0.5, 0.3333, 0.1644], ["Ga", 0.6667, 0.6667, 0.1644], ["Ga", 0.8333, 1.0, 0.1644], ["Ga", 0.6667, 0.1667, 0.1644], ["Ga", 0.8333, 0.5, 0.1644], ["Ga", 0.0, 0.8333, 0.1644], ["Ga", 1.0, 0.3333, 0.1644], ["N", 0.0, 0.5, 0.1779], ["N", 0.1667, 0.8333, 0.1779], ["N", 0.0, 0.0, 0.1779], ["N", 0.1667, 0.3333, 0.1779], ["N", 0.3333, 0.6667, 0.1779], ["N", 0.3333, 0.1667, 0.1779], ["N", 0.5, 0.5, 0.1779], ["N", 0.6667, 0.8333, 0.1779], ["N", 0.5, 0.0, 0.1779], ["N", 0.6667, 0.3333, 0.1779], ["N", 0.8333, 0.6667, 0.1779], ["N", 0.8333, 0.1667, 0.1779], ["Ga", 0.0, 0.5, 0.2192], ["Ga", 0.1667, 0.8333, 0.2192], ["Ga", 0.0, 0.0, 0.2192], ["Ga", 0.1667, 0.3333, 0.2192], ["Ga", 0.3333, 0.6667, 0.2192], ["Ga", 0.3333, 0.1667, 0.2192], ["Ga", 0.5, 0.5, 0.2192], ["Ga", 0.6667, 0.8333, 0.2192], ["Ga", 0.5, 0.0, 0.2192], ["Ga", 0.6667, 0.3333, 0.2192], ["Ga", 0.8333, 0.6667, 0.2192], ["Ga", 0.8333, 0.1667, 0.2192], ["N", 0.1667, 0.6667, 0.2327], ["N", 0.3333, 1.0, 0.2327], ["N", 0.1667, 0.1667, 0.2327], ["N", 0.3333, 0.5, 0.2327], ["N", 0.5, 0.8333, 0.2327], ["N", 0.5, 0.3333, 0.2327], ["N", 0.6667, 0.6667, 0.2327], ["N", 0.8333, 1.0, 0.2327], ["N", 0.6667, 0.1667, 0.2327], ["N", 0.8333, 0.5, 0.2327], ["N", 0.0, 0.8333, 0.2327], ["N", 1.0, 0.3333, 0.2327], ["H", 0.3333, 1.0, 0.2542], ["H", 0.1667, 0.1667, 0.2542], ["H", 0.3333, 0.5, 0.2542], ["H", 0.5, 0.8333, 0.2542], ["H", 0.6667, 0.6667, 0.2542], ["H", 0.6667, 0.1667, 0.2542], ["H", 0.8333, 0.5, 0.2542], ["H", 0.0, 0.8333, 0.2542], ["H", 1.0, 0.3333, 0.2542], ["O", 0.5689, 0.9526, 0.7415], ["Zn", 0.7241, 0.1273, 0.7619], ["Zn", 0.0051, 0.339, 0.9471], ["Zn", 0.3144, 0.1865, 0.7348], ["N", 0.7411, 0.7021, 0.8606], ["O", 0.835, 0.1564, 0.9597], ["N", 0.5179, 0.6993, 0.9013], ["O", 0.6396, 0.377, 0.8471], ["Zn", 0.519, 0.0256, 0.8922], ["Zn", 0.9935, 0.6735, 0.6538], ["O", 0.001, 0.502, 0.6324], ["O", 0.1876, 0.5498, 0.9121], ["N", 0.0098, 0.996, 0.7999], ["O", 0.319, 0.3683, 0.7363], ["Zr", 0.5029, 0.3281, 0.9322], ["Zn", 0.8119, 0.8263, 0.6517], ["N", 0.5147, 0.2845, 0.7325], ["O", 0.4454, 0.4909, 0.8407], ["N", 0.166, 0.3349, 0.9587], ["Zr", 0.4976, 0.4582, 0.7128], ["N", 0.4827, 0.3535, 0.6753], ["O", 0.0107, 0.5159, 0.9635], ["Zr", 0.1101, 0.9368, 0.7665], ["O", 0.0984, 0.2676, 0.8832], ["Zr", 0.8096, 0.6315, 0.7676], ["Zr", 0.5916, 0.034, 0.8225], ["Zn", 0.3343, 0.5048, 0.9476], ["N", 0.8976, 0.9018, 0.9125], ["O", 0.6701, 0.8305, 0.96], ["Zn", 0.3393, 0.9876, 0.943], ["N", 0.8124, 0.259, 0.7327], ["N", 0.4049, 0.3299, 0.8938], ["Zn", 0.4144, 0.9062, 0.7654], ["O", 0.6717, 0.9906, 0.9068], ["Zn", 0.2901, 0.9736, 0.8324], ["O", 0.0256, 0.7539, 0.7877], ["Zn", 0.5434, 0.541, 0.8913], ["N", 0.8227, 0.9775, 0.7004], ["O", 0.993, 0.4746, 0.8006], ["O", 0.0144, 0.0105, 0.9637], ["O", 0.9008, 0.3703, 0.9157], ["Zr", 0.6978, 0.8611, 0.8759], ["O", 0.6493, 0.1826, 0.6768], ["N", 0.3498, 0.16, 0.9566], ["Zr", 0.8016, 0.3848, 0.8197], ["N", 0.897, 0.9863, 0.853], ["Zn", 0.6669, 0.6549, 0.9466], ["Zn", 0.8508, 0.7155, 0.8946], ["O", 0.9015, 0.8402, 0.7494], ["Zr", 0.1168, 0.6311, 0.7698], ["O", 0.8456, 0.6734, 0.9624], ["Zn", 0.9983, 0.0625, 0.8886], ["O", 0.9922, 0.7952, 0.6879], ["O", 0.9083, 0.4479, 0.8614], ["O", 0.6504, 0.8346, 0.6292], ["N", 0.9784, 0.9867, 0.6349], ["Zn", 0.6463, 0.0113, 0.6492], ["Zr", 0.9315, 0.122, 0.8219], ["Zn", 0.7368, 0.3962, 0.8841], ["O", 0.645, 0.2037, 0.7939], ["O", 0.1551, 0.0101, 0.7238], ["Zr", 0.9549, 0.4459, 0.7165], ["N", 0.6565, 0.6772, 0.6797], ["Zn", 0.8448, 0.9931, 0.9425], ["Zn", 0.1677, 0.8393, 0.7086], ["O", 0.3262, 0.6685, 0.6299], ["Zn", 0.3429, 0.6685, 0.8839], ["Zn", 0.2049, 0.1789, 0.8031], ["Zn", 0.3462, 0.736, 0.8243], ["Zn", 0.471, 0.2311, 0.8673], ["Zn", 0.642, 0.5016, 0.6513], ["O", 0.1652, 0.3249, 0.632], ["N", 0.2091, 0.5955, 0.8519], ["N", 0.1485, 0.5357, 0.7352], ["Zn", 0.1487, 0.9923, 0.642], ["O", 0.0097, 0.6921, 0.9124], ["O", 0.3229, 0.1582, 0.6316], ["N", 0.1366, 0.2865, 0.8225], ["N", 0.1133, 0.8461, 0.853], ["O", 0.5224, 0.0038, 0.96], ["O", 0.8648, 0.6029, 0.827], ["Zn", 0.0063, 0.8517, 0.942], ["O", 0.597, 0.2199, 0.9082], ["O", 0.4674, 0.6506, 0.7263], ["O", 0.4907, 0.5147, 0.6277], ["N", 0.3899, 0.9105, 0.8056], ["O", 0.2927, 0.1197, 0.7766], ["N", 0.3535, 0.6832, 0.9608], ["Zn", 0.1624, 0.4882, 0.6502], ["Zn", 0.1875, 0.6773, 0.9433], ["Zn", 0.6868, 0.1724, 0.9398], ["O", 0.6756, 0.4545, 0.7917], ["O", 0.4775, 0.0023, 0.632], ["O", 0.8591, 0.5033, 0.6842], ["Zn", 0.9679, 0.9423, 0.7079], ["Zr", 0.9366, 0.8287, 0.8317], ["O", 0.2239, 0.8319, 0.7495], ["Zn", 0.1866, 0.179, 0.9503], ["O", 0.2825, 0.6085, 0.7882], ["Zr", 0.0517, 0.4244, 0.8845], ["N", 0.3496, 0.8705, 0.9104], ["O", 0.8223, 0.6558, 0.6326], ["Zn", 0.6321, 0.2315, 0.7149], ["O", 0.3222, 0.5228, 0.6757], ["O", 0.9811, 0.3387, 0.6812], ["Zr", 0.6447, 0.5569, 0.8291], ["O", 0.6718, 0.3479, 0.63], ["O", 0.2238, 0.7407, 0.6841], ["Zr", 0.8613, 0.5225, 0.9368], ["O", 0.5228, 0.8505, 0.6767], ["N", 0.7054, 0.5216, 0.9114], ["Zn", 0.3335, 0.3384, 0.6509], ["Zr", 0.5009, 0.8253, 0.9341], ["Zn", 0.5489, 0.2771, 0.7712], ["N", 0.5004, 0.485, 0.9578], ["Zn", 0.4978, 0.2003, 0.6548], ["O", 0.2991, 0.1631, 0.8407], ["Zn", 0.0518, 0.6448, 0.8455], ["O", 0.4927, 0.0746, 0.8546], ["O", 0.8029, 0.2034, 0.8345], ["O", 0.5823, 0.8701, 0.8446], ["Zn", 0.1846, 0.8293, 0.8891], ["Zn", 0.2856, 0.6266, 0.7048], ["O", 0.6903, 0.3483, 0.9598], ["N", 0.8185, 0.1682, 0.632], ["Zr", 0.8213, 0.3306, 0.6542], ["O", 0.7443, 0.7244, 0.7996], ["Zn", 0.8663, 0.1594, 0.7066], ["Zn", 0.8029, 0.6462, 0.698], ["Zr", 0.2811, 0.3199, 0.8573], ["Zn", 0.3019, 0.5145, 0.7533], ["Zr", 0.4994, 0.6689, 0.6542], ["Zn", 0.3262, 0.8312, 0.6499], ["O", 0.1564, 0.8261, 0.6314], ["O", 0.1624, 0.8329, 0.9609], ["O", 0.7549, 0.0244, 0.7921], ["O", 0.6909, 0.5789, 0.7334], ["Zn", 0.8207, 0.9053, 0.7785], ["Zr", 0.6163, 0.8441, 0.7119], ["Zn", 0.9795, 0.1562, 0.6439], ["Zn", 0.1607, 0.466, 0.8172], ["O", 0.9282, 0.5638, 0.7477]]}, "definitions": "The barrier for holes is the channel's valence edge less the insulator's, and that for electrons is the insulator's conduction edge less the channel's. By our own rule, the glass's valence edge passes over one filled level for every 20 anions, which in oxides usually puts it 0.2 to 0.7 eV under the highest, and with nitrogen can put it further. Its conduction edge passes over up to as many empty levels that are spread over fewer than ten atoms.", "run_times": ["r²SCAN and HSE06 on the channel's crystal (4 atoms): 11 s on 16 vCPUs (Intel Xeon).", "melt, quench and vibrations of the glass with PET-MAD, 6 runs (128 atoms): 3,413 to 4,188 s each on 4 vCPUs (AMD EPYC).", "r²SCAN relaxation of the glass in the DFT code, 6 runs (128 atoms): 223 to 521 s each on 16 vCPUs (AMD EPYC).", "levels of the glass in the DFT code, once with HSE06 and twice with dielectric-dependent PBE0, 6 runs (128 atoms): 466 to 621 s each on 16 vCPUs (AMD EPYC).", "melt and quench of the insulator on the channel with PET-MAD, 10 runs (310 atoms): 1,434 to 2,290 s each on 16 vCPUs (AMD EPYC).", "r²SCAN relaxation of the stack in the DFT code, 10 runs (400 atoms): 517 to 1,335 s each on 16 vCPUs (AMD EPYC, Intel Xeon)."]}